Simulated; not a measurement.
{"material": "amorphous Al₀.₅Zr₀.₅O₁.₂₇N₀.₃₂ on monolayer MoSe₂", "family": "amorphous insulators on monolayer channels", "design": {"channel": "MoSe2", "host": "Zr", "guest": "Al", "share": 0.5, "nitrogen": 0.2}, "what": "one periodic stack of amorphous Al₀.₅Zr₀.₅O₁.₂₇N₀.₃₂ and monolayer MoSe₂, with two interfaces", "formula": "Al26Mo12Zr26H8N18O68Se24", "method": "A stack is periodic, with one perfect trigonal prismatic sheet of 12 formula units between the two faces of a film of the insulator. The film was melted and quenched alone by the learned potential PET-MAD, with every mass set to 25 u, and four hydrogens on each face, which extra anions balance (two H₂O in an oxide). Restraints kept it within 21 Å, the anions apart, and each hydrogen on an anion near its face. That potential, with D3's dispersion, laid the sheet on the film and set the stack's height. Then r²SCAN+rVV10 relaxed its atoms for up to about eight steps at Γ, and r²SCAN at one other k-point lined up the sheet and the film's middle by the potentials at their atoms. The insulator's edges are medians over 6 cells of the glass alone, which PET-MAD quenched and r²SCAN relaxed. They are from PBE0 with 1/ε∞ of exact exchange, in one snapshot of PET-MAD's zero-point and 300 K vibrations. The sheet is cut from the 2H crystal, as r²SCAN+rVV10 relaxes that. Its edges are the free sheet's in HSE06, each moved as spin–orbit coupling moves r²SCAN's. The code is our DFT code, but for the crystal, the spin–orbit shifts and the glass's ε∞, which are VASP's.", "check_against_measurements": {"summary": "This method failed its check, against 20 barriers for holes by photoemission on MoS₂ and WS₂ of one or more layers. A change of insulator was 1.31 eV off (root mean square), where 0.5 was allowed and predicting no change gives 1.28. The values were 1.0 eV off, and the worst, one each of TiO₂ and ZnO, 2.5 eV. Three changes of channel on silica were 0.95 eV off, against 0.57. Six conduction edges by internal photoemission were from 0.4 eV too low to 1.4 eV too high. These figures are from before hydrogen was tethered to the anions in the melt. The channel's gap, which the barrier for electrons subtracts, is unchecked, as are the density, the permittivity and the bonds.", "properties": {}}, "caveats": ["The barriers rest on the dipoles of the film's faces, which the potential and the assumed amount of hydrogen set, and the standard errors leave that out. The potential feels no long-range field, and nothing keeps a film unpolarised. So a stack's barriers are for the film's middle, between faces whose own can differ by 2 eV. An insulator that is grown on a sheet may meet it quite differently, and its screening of the sheet's gap isn't included.", "A stack has a gap if r²SCAN gives it over 0.3 eV at its one k-point. The others are averaged in, and the mean is unsound if they are the majority.", "By our own rule, a cell is partly crystallised if its cations' strongest Bragg peak is over half a perfect crystal's. Glassy ones have 0.15 to 0.4 of it, and some lie between.", "The hybrid's gaps of these glasses can miss those of real films by about 2 eV either way. Silica's is 9.9 eV against a measured 8.9 (Afanas'ev and Stesmans, 2000).", "The quick quench leaves defects in some films, such as molecules of water, or silicon with under four anions."], "this_stack": {"electron_barrier_ev": 1.853, "hole_barrier_ev": 1.271, "r2scan_gap_at_one_k_point_ev": 1.654}, "mean_of_all_stacks": {"electron_barrier_ev": 1.454, "hole_barrier_ev": 1.669, "percent_with_a_gap": 100.0}, "partly_crystallised": false, "strongest_bragg_peak_of_the_cations": 0.16, "closest_pair_across_without_hydrogen": {"atoms": "Se–O", "angstrom": 2.73}, "hydrogens_on_no_anion": 0, "oxygens_with_two_or_more_hydrogens": 0, "quench_ps": 14.1, "structure_from_learned_potential": {"lattice_angstrom": [[11.46, 0.0, 0.0], [-5.73, 9.924, 0.0], [0.0, 0.0, 24.37]], "sites_fractional": [["Mo", 0.1398, 0.6552, 0.0736], ["Se", 0.8064, 0.3225, 0.0039], ["Se", 0.8017, 0.3212, 0.1381], ["Mo", 0.3055, 0.9883, 0.0736], ["Se", 0.9757, 0.6566, 0.0052], ["Se", 0.9723, 0.6544, 0.1414], ["Mo", 0.1397, 0.1546, 0.074], ["Se", 0.8051, 0.82, 0.0053], ["Se", 0.8062, 0.8226, 0.1414], ["Mo", 0.308, 0.4886, 0.0746], ["Se", 0.9731, 0.1539, 0.0053], ["Se", 0.9698, 0.1533, 0.14], ["Mo", 0.4733, 0.822, 0.0734], ["Se", 0.1417, 0.4883, 0.0057], ["Se", 0.1377, 0.486, 0.1407], ["Mo", 0.4737, 0.3213, 0.0748], ["Se", 0.1391, 0.989, 0.0056], ["Se", 0.1392, 0.988, 0.1418], ["Mo", 0.6398, 0.6556, 0.074], ["Se", 0.3083, 0.3227, 0.0079], ["Se", 0.3065, 0.3207, 0.1429], ["Mo", 0.8043, 0.987, 0.0726], ["Se", 0.4728, 0.6543, 0.0058], ["Se", 0.474, 0.6568, 0.1422], ["Mo", 0.6379, 0.1541, 0.0716], ["Se", 0.306, 0.8217, 0.0057], ["Se", 0.3067, 0.8222, 0.1412], ["Mo", 0.8067, 0.4898, 0.0724], ["Se", 0.4703, 0.155, 0.0052], ["Se", 0.4739, 0.1536, 0.1415], ["Mo", 0.9728, 0.8216, 0.0735], ["Se", 0.6379, 0.4882, 0.0061], ["Se", 0.6415, 0.4893, 0.1417], ["Mo", 0.9712, 0.3207, 0.0722], ["Se", 0.6386, 0.9869, 0.0041], ["Se", 0.6395, 0.9897, 0.1405], ["N", 0.415, 0.2487, 0.7595], ["Al", 0.2872, 0.2769, 0.8594], ["Al", 0.3229, 0.7623, 0.2994], ["O", 0.3016, 0.1508, 0.3786], ["O", 0.8097, 0.9918, 0.4206], ["Al", 0.1272, 0.1164, 0.5885], ["O", 0.1653, 0.2233, 0.91], ["O", 0.9597, 0.9613, 0.5887], ["O", 0.8014, 0.6134, 0.8907], ["N", 0.6759, 0.8139, 0.4989], ["N", 0.3863, 0.016, 0.688], ["Zr", 0.6994, 0.6203, 0.3385], ["O", 0.3706, 0.2918, 0.4679], ["Al", 0.969, 0.8702, 0.7413], ["O", 0.9658, 0.2107, 0.3467], ["O", 0.9195, 0.3214, 0.241], ["O", 0.9602, 0.0233, 0.7365], ["Zr", 0.163, 0.2016, 0.724], ["Zr", 0.1748, 0.112, 0.4437], ["Zr", 0.7044, 0.4041, 0.5882], ["N", 0.5662, 0.6638, 0.3035], ["O", 0.7824, 0.9632, 0.2814], ["Zr", 0.4279, 0.2226, 0.6715], ["O", 0.4821, 0.8424, 0.7481], ["Al", 0.0401, 0.1015, 0.8686], ["O", 0.8084, 0.7651, 0.3917], ["N", 0.1719, 0.1417, 0.811], ["O", 0.7497, 0.6079, 0.6155], ["Zr", 0.8142, 0.5728, 0.7066], ["O", 0.4049, 0.7992, 0.632], ["O", 0.7689, 0.49, 0.3219], ["Zr", 0.7881, 0.9988, 0.5889], ["O", 0.0867, 0.2342, 0.4503], ["Zr", 0.5042, 0.0156, 0.6106], ["Al", 0.5401, 0.8166, 0.674], ["O", 0.0837, 0.2047, 0.2603], ["Al", 0.2742, 0.0673, 0.7877], ["O", 0.1367, 0.7915, 0.6397], ["Zr", 0.782, 0.7692, 0.8482], ["N", 0.8993, 0.7543, 0.295], ["N", 0.8622, 0.7288, 0.7868], ["Al", 0.3954, 0.5557, 0.3306], ["O", 0.649, 0.7946, 0.6207], ["Zr", 0.6478, 0.9836, 0.4672], ["O", 0.5546, 0.6831, 0.7105], ["N", 0.2061, 0.1058, 0.6561], ["O", 0.9283, 0.5697, 0.5631], ["Zr", 0.3262, 0.8099, 0.4205], ["O", 0.5755, 0.6469, 0.8174], ["N", 0.3302, 0.4361, 0.8214], ["O", 0.6438, 0.9949, 0.668], ["Zr", 0.447, 0.0987, 0.3457], ["Al", 0.0706, 0.5635, 0.534], ["O", 0.7412, 0.2889, 0.5448], ["O", 0.2531, 0.93, 0.4533], ["Al", 0.8266, 0.8569, 0.4551], ["O", 0.4362, 0.7955, 0.478], ["Zr", 0.8615, 0.5299, 0.8257], ["O", 0.3759, 0.1702, 0.2805], ["O", 0.3204, 0.8944, 0.3378], ["O", 0.1901, 0.5862, 0.5851], ["O", 0.5625, 0.2741, 0.3947], ["O", 0.3258, 0.4965, 0.4993], ["O", 0.3379, 0.67, 0.358], ["O", 0.6077, 0.5246, 0.4157], ["N", 0.1904, 0.3011, 0.5753], ["Zr", 0.2526, 0.4535, 0.6346], ["O", 0.0915, 0.8186, 0.537], ["Al", 0.602, 0.6208, 0.6423], ["Zr", 0.5094, 0.7386, 0.543], ["Zr", 0.7705, 0.3513, 0.3856], ["Zr", 0.7648, 0.2074, 0.6835], ["Zr", 0.0191, 0.4511, 0.7292], ["O", 0.6069, 0.2188, 0.6412], ["O", 0.5082, 0.9901, 0.411], ["Al", 0.9465, 0.0805, 0.2994], ["Al", 0.2077, 0.9451, 0.676], ["O", 0.1471, 0.9356, 0.7454], ["Zr", 0.0649, 0.384, 0.2953], ["Zr", 0.4177, 0.4015, 0.539], ["Al", 0.2256, 0.7031, 0.6385], ["O", 0.3451, 0.3794, 0.695], ["O", 0.616, 0.1449, 0.7546], ["O", 0.0578, 0.0336, 0.332], ["Al", 0.86, 0.0675, 0.7775], ["N", 0.1504, 0.632, 0.271], ["O", 0.7293, 0.9055, 0.7975], ["N", 0.802, 0.2255, 0.4361], ["O", 0.9329, 0.9314, 0.8794], ["Al", 0.4672, 0.3546, 0.4084], ["O", 0.196, 0.5835, 0.6904], ["Zr", 0.0159, 0.7391, 0.4582], ["Al", 0.9198, 0.168, 0.4161], ["O", 0.4441, 0.2775, 0.8745], ["Al", 0.6174, 0.8329, 0.2812], ["Al", 0.8885, 0.2811, 0.8275], ["O", 0.6517, 0.189, 0.3216], ["Al", 0.1581, 0.3616, 0.5063], ["O", 0.8433, 0.7186, 0.4998], ["Zr", 0.5752, 0.2463, 0.8099], ["N", 0.684, 0.4479, 0.7828], ["O", 0.8736, 0.1711, 0.6296], ["N", 0.5994, 0.9651, 0.5528], ["O", 0.1415, 0.6608, 0.472], ["O", 0.6236, 0.4612, 0.5229], ["O", 0.9218, 0.7767, 0.6791], ["Al", 0.8553, 0.265, 0.5077], ["O", 0.2599, 0.4378, 0.2893], ["Al", 0.98, 0.8667, 0.3599], ["O", 0.3942, 0.4025, 0.3551], ["O", 0.1079, 0.3304, 0.6986], ["Zr", 0.253, 0.2271, 0.3068], ["O", 0.85, 0.1096, 0.5194], ["O", 0.395, 0.0252, 0.8093], ["N", 0.4479, 0.555, 0.6001], ["Zr", 0.5014, 0.4655, 0.7598], ["Al", 0.5759, 0.7711, 0.7749], ["Al", 0.2412, 0.9638, 0.5225], ["O", 0.483, 0.3221, 0.6], ["O", 0.0068, 0.4526, 0.8196], ["O", 0.9737, 0.5974, 0.7559], ["O", 0.4774, 0.8441, 0.2655], ["Al", 0.4631, 0.9874, 0.7486], ["O", 0.9643, 0.4481, 0.3474], ["O", 0.0505, 0.7494, 0.3733], ["Zr", 0.9411, 0.7592, 0.5913], ["N", 0.8552, 0.4244, 0.6764], ["O", 0.0242, 0.3968, 0.5137], ["O", 0.8432, 0.525, 0.4386], ["O", 0.1942, 0.0882, 0.5269], ["O", 0.9222, 0.1504, 0.8452], ["Zr", 0.976, 0.6198, 0.3102], ["N", 0.8762, 0.2307, 0.754], ["O", 0.6048, 0.4918, 0.689], ["N", 0.016, 0.926, 0.4382], ["Al", 0.7238, 0.5602, 0.4696], ["O", 0.3655, 0.0166, 0.5686], ["O", 0.7595, 0.3131, 0.8526], ["H", 0.8898, 0.7933, 0.259], ["H", 0.92, 0.2662, 0.2113], ["H", 0.6927, 0.1599, 0.2947], ["H", 0.1507, 0.6331, 0.2291], ["H", 0.4551, 0.2634, 0.913], ["H", 0.7696, 0.5767, 0.9272], ["H", 0.2415, 0.4294, 0.8101], ["H", 0.3797, 0.5233, 0.8432]]}, "structure_after_r2scan": {"lattice_angstrom": [[11.46, 0.0, 0.0], [-5.73, 9.924, 0.0], [0.0, 0.0, 24.37]], "sites_fractional": [["Mo", 0.1272, 0.6477, 0.0761], ["Se", 0.793, 0.316, 0.0057], ["Se", 0.7889, 0.3143, 0.1409], ["Mo", 0.2919, 0.9813, 0.0756], ["Se", 0.9631, 0.6501, 0.0076], ["Se", 0.9595, 0.6478, 0.144], ["Mo", 0.1275, 0.149, 0.0759], ["Se", 0.7921, 0.8126, 0.0072], ["Se", 0.7929, 0.816, 0.1436], ["Mo", 0.2946, 0.4819, 0.0768], ["Se", 0.9609, 0.1477, 0.0067], ["Se", 0.9571, 0.1461, 0.1422], ["Mo", 0.4603, 0.8154, 0.0755], ["Se", 0.1285, 0.4816, 0.0075], ["Se", 0.1245, 0.478, 0.1434], ["Mo", 0.4609, 0.315, 0.0771], ["Se", 0.1262, 0.9827, 0.0073], ["Se", 0.1265, 0.982, 0.1444], ["Mo", 0.6257, 0.6482, 0.0762], ["Se", 0.2963, 0.317, 0.0096], ["Se", 0.294, 0.3144, 0.1454], ["Mo", 0.792, 0.9808, 0.0742], ["Se", 0.4593, 0.6476, 0.0077], ["Se", 0.4604, 0.65, 0.1449], ["Mo", 0.6253, 0.1473, 0.0735], ["Se", 0.2927, 0.8145, 0.0077], ["Se", 0.2945, 0.816, 0.1438], ["Mo", 0.7935, 0.483, 0.0747], ["Se", 0.4574, 0.1484, 0.0072], ["Se", 0.4609, 0.1464, 0.1438], ["Mo", 0.9605, 0.8156, 0.0757], ["Se", 0.6247, 0.4815, 0.0079], ["Se", 0.6283, 0.4828, 0.1446], ["Mo", 0.9583, 0.314, 0.0743], ["Se", 0.6255, 0.9799, 0.0058], ["Se", 0.6276, 0.9832, 0.1429], ["N", 0.4153, 0.2488, 0.7588], ["Al", 0.2905, 0.2728, 0.8618], ["Al", 0.3242, 0.7651, 0.2984], ["O", 0.3065, 0.1573, 0.3781], ["O", 0.8144, 0.9948, 0.4198], ["Al", 0.1329, 0.1201, 0.5884], ["O", 0.1674, 0.2165, 0.9121], ["O", 0.9645, 0.9646, 0.5892], ["O", 0.801, 0.6116, 0.8899], ["N", 0.6666, 0.8062, 0.4924], ["N", 0.3934, 0.0191, 0.6862], ["Zr", 0.6998, 0.6209, 0.3375], ["O", 0.3707, 0.298, 0.4671], ["Al", 0.9758, 0.8723, 0.7415], ["O", 0.9737, 0.2138, 0.3471], ["O", 0.9068, 0.311, 0.244], ["O", 0.9686, 0.0263, 0.7366], ["Zr", 0.1721, 0.2051, 0.7243], ["Zr", 0.1781, 0.1124, 0.4436], ["Zr", 0.7094, 0.4074, 0.5865], ["N", 0.5674, 0.666, 0.303], ["O", 0.7847, 0.9654, 0.2809], ["Zr", 0.4375, 0.2266, 0.6711], ["O", 0.4906, 0.846, 0.7449], ["Al", 0.0426, 0.0995, 0.8689], ["O", 0.8104, 0.7631, 0.3917], ["N", 0.1759, 0.141, 0.8121], ["O", 0.7551, 0.6106, 0.616], ["Zr", 0.8171, 0.5738, 0.7061], ["O", 0.4099, 0.8011, 0.6305], ["O", 0.7723, 0.4918, 0.3214], ["Zr", 0.7933, 0.0031, 0.5892], ["O", 0.0914, 0.236, 0.4506], ["Zr", 0.5101, 0.0184, 0.6084], ["Al", 0.5473, 0.8191, 0.6711], ["O", 0.0836, 0.2068, 0.259], ["Al", 0.2788, 0.0684, 0.7881], ["O", 0.1429, 0.7966, 0.6384], ["Zr", 0.7844, 0.7703, 0.8479], ["N", 0.9015, 0.7561, 0.2954], ["N", 0.8685, 0.732, 0.7874], ["Al", 0.3957, 0.5576, 0.3298], ["O", 0.6521, 0.7945, 0.617], ["Zr", 0.6465, 0.9795, 0.4656], ["O", 0.5666, 0.6887, 0.708], ["N", 0.2135, 0.1109, 0.6561], ["O", 0.9317, 0.5736, 0.5616], ["Zr", 0.3253, 0.8134, 0.4196], ["O", 0.5788, 0.6493, 0.8149], ["N", 0.3375, 0.4345, 0.8254], ["O", 0.6536, 0.9972, 0.6649], ["Zr", 0.4501, 0.1019, 0.345], ["Al", 0.0735, 0.565, 0.5333], ["O", 0.7472, 0.2915, 0.5446], ["O", 0.2588, 0.9395, 0.452], ["Al", 0.8277, 0.8585, 0.4537], ["O", 0.4308, 0.8004, 0.4793], ["Zr", 0.8645, 0.5305, 0.8254], ["O", 0.3782, 0.1733, 0.2801], ["O", 0.3213, 0.8972, 0.3365], ["O", 0.1933, 0.5891, 0.5845], ["O", 0.5633, 0.2738, 0.3959], ["O", 0.3325, 0.5054, 0.5001], ["O", 0.3393, 0.6728, 0.3571], ["O", 0.6078, 0.5242, 0.414], ["N", 0.1972, 0.3049, 0.5742], ["Zr", 0.2551, 0.455, 0.6343], ["O", 0.0941, 0.8229, 0.5358], ["Al", 0.6067, 0.6214, 0.6411], ["Zr", 0.5052, 0.734, 0.5405], ["Zr", 0.7716, 0.3533, 0.3861], ["Zr", 0.7715, 0.2104, 0.6825], ["Zr", 0.0242, 0.4546, 0.7294], ["O", 0.6138, 0.2223, 0.6402], ["O", 0.5108, 0.9893, 0.4086], ["Al", 0.9489, 0.082, 0.2991], ["Al", 0.2145, 0.9494, 0.6755], ["O", 0.154, 0.9371, 0.745], ["Zr", 0.0638, 0.3838, 0.2944], ["Zr", 0.4216, 0.4027, 0.5392], ["Al", 0.2305, 0.7064, 0.6377], ["O", 0.3499, 0.388, 0.6968], ["O", 0.6205, 0.1472, 0.7525], ["O", 0.0612, 0.0349, 0.3307], ["Al", 0.8669, 0.0704, 0.7764], ["N", 0.1506, 0.634, 0.2701], ["O", 0.7358, 0.9086, 0.7965], ["N", 0.8067, 0.229, 0.4354], ["O", 0.931, 0.931, 0.8815], ["Al", 0.4662, 0.354, 0.4071], ["O", 0.1993, 0.5868, 0.6898], ["Zr", 0.0137, 0.7387, 0.4583], ["Al", 0.9244, 0.1705, 0.416], ["O", 0.4462, 0.2694, 0.875], ["Al", 0.619, 0.837, 0.2821], ["Al", 0.892, 0.2819, 0.827], ["O", 0.6545, 0.1936, 0.3212], ["Al", 0.1647, 0.3664, 0.5054], ["O", 0.8434, 0.7225, 0.4996], ["Zr", 0.5784, 0.2457, 0.809], ["N", 0.6854, 0.4489, 0.7828], ["O", 0.8812, 0.1779, 0.628], ["N", 0.6046, 0.9658, 0.5516], ["O", 0.142, 0.6639, 0.4716], ["O", 0.6276, 0.4658, 0.5222], ["O", 0.9278, 0.7792, 0.6794], ["Al", 0.8594, 0.265, 0.5074], ["O", 0.2595, 0.4397, 0.2888], ["Al", 0.9819, 0.8683, 0.3597], ["O", 0.3948, 0.4046, 0.3539], ["O", 0.1122, 0.3311, 0.6982], ["Zr", 0.2541, 0.2303, 0.3059], ["O", 0.853, 0.1089, 0.5186], ["O", 0.401, 0.0267, 0.8081], ["N", 0.45, 0.5548, 0.6], ["Zr", 0.504, 0.4673, 0.7592], ["Al", 0.584, 0.7752, 0.7723], ["Al", 0.2455, 0.9659, 0.5216], ["O", 0.4869, 0.322, 0.5986], ["O", 0.0092, 0.4536, 0.8196], ["O", 0.976, 0.5989, 0.7558], ["O", 0.4786, 0.8457, 0.2642], ["Al", 0.4679, 0.9891, 0.7472], ["O", 0.9668, 0.4497, 0.3472], ["O", 0.055, 0.7521, 0.3739], ["Zr", 0.947, 0.763, 0.5918], ["N", 0.8619, 0.4284, 0.676], ["O", 0.0286, 0.3986, 0.5135], ["O", 0.8441, 0.5288, 0.4382], ["O", 0.1986, 0.0903, 0.5267], ["O", 0.9287, 0.153, 0.8442], ["Zr", 0.9798, 0.6227, 0.3112], ["N", 0.8808, 0.2331, 0.7535], ["O", 0.6065, 0.487, 0.6878], ["N", 0.0173, 0.9275, 0.4373], ["Al", 0.7238, 0.5652, 0.4682], ["O", 0.3701, 0.0179, 0.5675], ["O", 0.761, 0.3122, 0.8513], ["H", 0.8926, 0.7947, 0.2591], ["H", 0.9043, 0.251, 0.2156], ["H", 0.6997, 0.1861, 0.289], ["H", 0.1512, 0.6322, 0.2282], ["H", 0.4562, 0.2475, 0.9125], ["H", 0.7571, 0.565, 0.9234], ["H", 0.2487, 0.4301, 0.816], ["H", 0.3913, 0.5221, 0.8465]]}, "definitions": "The barrier for holes is the channel's valence edge less the insulator's, and that for electrons is the insulator's conduction edge less the channel's. By our own rule, the glass's valence edge passes over one filled level for every 20 anions, which in oxides usually puts it 0.2 to 0.7 eV under the highest, and with nitrogen can put it further. Its conduction edge passes over up to as many empty levels that are spread over fewer than ten atoms.", "run_times": ["r²SCAN and HSE06 on the channel in our DFT code, 2 runs (3 to 12 atoms): 10 to 58 s each on 16 vCPUs (AMD EPYC).", "melt, quench and vibrations of the glass with PET-MAD, 6 runs (114 atoms): 2,313 to 2,635 s each on 4 vCPUs (AMD EPYC).", "r²SCAN relaxation of the glass in our DFT code, 6 runs (114 atoms): 119 to 658 s each on 16 vCPUs (AMD EPYC).", "levels of the glass in our DFT code, once with HSE06 and twice with dielectric-dependent PBE0, 6 runs (114 atoms): 182 to 425 s each on 16 vCPUs (AMD EPYC, Intel Xeon).", "melt and quench of the film with PET-MAD, 16 runs (146 atoms): 2,467 to 2,744 s each on 4 vCPUs (AMD EPYC).", "relaxation of the sheet on the film with PET-MAD and D3, 16 runs (182 atoms): 464 to 958 s each on 4 vCPUs (AMD EPYC).", "r²SCAN+rVV10 relaxation of the stack in our DFT code, 16 runs (182 atoms): 94 to 191 s each on 16 vCPUs (AMD EPYC, Intel Xeon)."]}